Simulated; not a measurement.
{"formula": "LaTaNbRu2", "space_group": "I-4m2", "property": "optical response and colour of a metal", "method": {"name": "r²SCAN", "program": "dft", "known_error": "In our tests on 21 metals, its reflectance near 633 nm missed the measured one by 4 percentage points in the median, but by 19 to 28 in copper, TiN and AuAl₂, and in an earlier test by 38 in VN."}, "notes": ["The spectrum is that of independent particles, without local fields or spin–orbit coupling. The free electrons' damping isn't calculated, but taken as 0.1 eV. The transitions between bands are smeared by 0.1 eV, and their lifetimes, which would smooth peaks and dips, are left out.", "A reflectance is a flat surface's at normal incidence, and the colour is that of its mirror reflection in daylight. They and ε are means over polarisations. The film is free-standing and has that mean ε, and the sunlight is AM1.5G. The sphere is far smaller than the wavelength, and a value for a range is a mean over photon energy. The dip is the lowest clear local minimum from 390 to 750 nm, and its place is only rough.", "r²SCAN misplaces the f levels of La, so the transitions from or to them are unreliable.", "The lowest plasmon is taken as the first energy at which ε₁ rises through zero with an ε₂ under 2, or under 5 if that zero is sharp. The strongest peak of energy loss can lie far higher. Over 8 eV ε₁ often grazes zero, so the plasmon can be many eV wide, and another zero could have counted. Its energy hasn't been tested against measurement."], "values": {"unscreened_plasma_energy_of_free_electrons_eV": 3.6, "least_unscreened_plasma_energy_over_polarisations_eV": 3.02, "polarisation_of_plasmon_and_onset": "across c", "lowest_plasmon_eV": 13.19, "interband_onset_eV": null, "reflectance_percent": {"450 nm": 51, "550 nm": 52, "633 nm": 53, "650 nm": 53}, "permittivity_at_633_nm": {"ε1": 4.8, "ε2": 24}, "dip_in_reflectance": {"wavelength_nm": 490, "reflectance_percent": 50}, "interband_ε2": {"0.5 eV": 50, "0.75 eV": 33, "1 eV": 28, "1.25 eV": 22, "1.5 eV": 25, "2 eV": 22, "3 eV": 21, "5 eV": 14}, "colour_CIELAB": {"L*": 77, "a*": 0, "b*": 1, "C*": 1}, "sunlight_absorbed_by_an_opaque_piece_percent": 45, "daylight_through_a_10_nm_film_percent": 21, "width_of_hyperbolic_range_eV": 0.0, "absorption_of_a_small_sphere_in_water_um2_per_um3": {"400 to 700 nm": 10, "700 to 1350 nm": 5.2}, "mean_interband_ε2_from_800_to_2500_nm": 29}, "structure": {"cell": {"a": 4.4, "c": 10.779}, "sites": [["La", "2a", 0, 0, 0], ["Ta", "2c", 0, 0.5, 0.25], ["Nb", "2d", 0, 0.5, 0.75], ["Ru", "4e", 0, 0, 0.3748]], "relaxed_in": "r²SCAN", "starting_structure": "a calculated one from the Alexandria database"}, "ground_state": {"method": "r²SCAN", "program": "dft", "energy_above_hull_meV_per_atom": 86, "magnetic_order": "none"}, "notes_on_the_results": {"notes": ["The free electrons' plasma energy is 3.60 eV (3.9 across c and 3.0 along c). The plasmon is given for light polarised across c, where the crystal conducts best. That polarisation's ε₁ first rises through zero at 1.23 eV, but with an ε₂ of 19 that is too damped to count as a plasmon. The lowest zero that is sharp, or has little loss, is the plasmon at 13.19 eV.", "For light polarised across c, the ε₂ of the transitions between bands is already over 1 at 0.3 eV, the lowest energy that is looked at, so no onset is given. A clear window, in which it stays under 1 just above the plasmon, is looked for only where the plasmon lies under 5 eV.", "At 633 nm, by axis, ε is 8.5 + 20i across c and −2.6 + 32i along c. Depending on the polarisation, it reflects 49% across c and 62% along c, a contrast of 14 points by the unrounded values.", "The absorption of a small sphere of it in water has no strong, clear peak between 0.5 and 5 eV, but rises to 40 μm² per μm³ by 5 eV. The sphere's plasmon needs ε₁ near −3.5 and a small ε₂.", "From 0.57 eV to 1.22 eV, ε₁ is negative for one polarisation and positive for another, and that is the widest of several such stretches. But to count as hyperbolic it has to be larger in size than ε₂ in both, and no such range is 0.05 eV wide. Within that stretch it comes nearest at 0.76 eV, where ε is −24 + 34i across c and 22 + 40i along c."]}, "run_times": {"this_property": ["r²SCAN single point with independent-particle optics (5 atoms, 576 k-points, 98 bands, k·p interpolation between the k-points): 98 s on 4 vCPUs (Intel Xeon)."]}}